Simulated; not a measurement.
{"material": "amorphous SiO₂/largely crystalline HfO₂ with an oxide layer of 50% In and 50% Nb", "family": "dipole layers between amorphous silica and largely crystalline hafnia", "design": {"dopant": "Nb", "codopant": "In", "share": 50}, "added_cations_1e14_per_cm2": {"In": 3.63, "Nb": 3.63}, "method": "Learned potentials made this structure. NEP89 quenched the two films, and PET-MAD relaxed them, and then, with every mass set to 25 u, melted the middle of the stack at 5000 K, held it at 3200 K for 4.5 ps, cooled it to 1400 K in 9 ps and then to 100 K, and relaxed it. r²SCAN at 500 eV (PAW, Γ point, dipole correction) then relaxed it for up to 12 steps, towards 0.12 eV/Å. Atoms tagged 0 stayed where the potentials put them, and those tagged 2 moved as one body. The undoped stacks' and crystalline oxides' values were calculated beforehand in the DFT code, with the same PAW files. A threshold shift is the vacuum step of a blank, which is the same stack with a layer of HfO₂, less this stack's.", "check_against_measurements": "This method missed its check: for six elements, differences between mean shifts were 0.32 V off, where 0.25 was allowed and predicting no change gives 0.44. That supports a large change's direction, and not its size. The other quantities are unchecked. No measured shift was compared for In. No measured shift was compared for Nb.", "limits": "There is no silicon channel, gate metal or fixed charge, and the layer was put at the interface by hand. The potentials have no explicit long-range electrostatics. PET-MAD's energies favour large dipoles more than r²SCAN's do, so it probably exaggerates differences between layers. The slab's free faces can set its gap. The melt's height is fixed by an assumed volume for each oxide, which the added thickness mostly repeats.", "note": "This is one small glass. Its step scatters from glass to glass by 0.6 to 1.2 V, depending on the layer, so only the mean of many is a prediction. A state's shares are as the DFT code divides it among the atoms, and another division would give other shares.", "zero_of_the_shifts": "The blank only adds HfO₂ to HfO₂, which should shift nothing, yet its vacuum step lies 0.26 ± 0.05 V from that of the stack with no layer, for an unknown cause. So the zero of these shifts is unsure by about that much, and those from the blank were mostly more negative than the measured ones. This layer's mean shift is negative from the blank and positive from the stack with no layer, so the calculation doesn't show which way it moves a threshold.", "threshold_shift_of_all_cells_V": {"mean": -0.036, "standard_error": 0.068, "cells": 126, "mean_from_the_stack_with_no_layer": 0.229}, "r2SCAN": {"vacuum_step_hafnia_less_silica_eV": -1.343, "slab_gap_eV": 3.494, "highest_filled_state_shares": {"O": 0.94, "Si": 0.0, "Hf": 0.04, "In": 0.0, "Nb": 0.01}, "lowest_empty_state_shares": {"O": 0.31, "Si": 0.0, "Hf": 0.05, "In": 0.04, "Nb": 0.61}, "threshold_shift_V": -0.207, "largest_force_left_eV_per_angstrom": 0.174, "dopants": {"In": {"effective_coordination_number": 4.54, "oxygen_bond_angstrom": 2.123, "share_of_its_oxygens_on_Si": 0.38, "share_of_its_oxygens_on_Hf": 0.62}, "Nb": {"effective_coordination_number": 5.37, "oxygen_bond_angstrom": 1.973, "share_of_its_oxygens_on_Si": 0.0, "share_of_its_oxygens_on_Hf": 0.95}}, "Si_O_Si_bridges": 45, "oxygens_on_one_Si": 6, "O_O_bonds": 0}, "structure_from_the_learned_potentials": {"cell_angstrom": [10.5, 10.5, 30.0], "elements": "O O Si O O O O O O O Si O O O Si Si O O Si Si O O Si Si O O Si O Si Si O Si Si Si Si Si O Si Si O Si O Si O O O O O Si O O O O O O Si O O O O O O O Si O O Si O O O O O Hf O O Hf O O O O O Hf Hf Hf O Hf O O O O Hf O O O Hf O O Hf Hf O O O O O O O Hf O O O Hf Hf Hf O O O O O O O O Hf O O O Hf Hf Hf O Hf O Hf O O Hf O O O O Hf Hf Hf O O O O In O O O O O Nb O O Nb O O O In O O Nb In In O O Nb", "tags": "010111010010110100001001011111000111000000000101000011110111110111111000211212212211112222212211112211211212211121122121221121121222211211221221111111111111111111111111", "positions_angstrom": [[8.918, 8.432, 8.675], [3.147, 0.782, 12.315], [9.775, 1.052, 7.441], [8.06, 10.284, 10.371], [9.246, 9.125, 13.419], [5.635, 0.454, 11.347], [4.837, 8.443, 8.273], [1.115, 7.988, 12.844], [6.283, 1.078, 8.889], [0.777, 1.049, 6.854], [5.02, 8.365, 13.942], [5.702, 6.305, 5.845], [0.661, 0.618, 11.529], [4.59, 6.45, 10.201], [7.134, 6.383, 6.717], [1.608, 0.941, 12.83], [3.78, 4.45, 5.59], [2.109, 9.531, 5.729], [1.842, 8.138, 6.571], [5.511, 2.351, 8.243], [4.831, 6.785, 13.837], [2.535, 3.349, 7.544], [4.111, 5.93, 6.24], [8.664, 3.434, 10.745], [6.579, 3.515, 8.02], [0.166, 4.996, 19.005], [0.376, 1.562, 10.26], [3.524, 1.948, 18.958], [0.31, 8.959, 13.866], [8.82, 8.851, 10.239], [4.159, 5.885, 7.864], [8.142, 3.76, 7.743], [2.794, 3.078, 9.113], [9.412, 5.575, 12.711], [3.148, 5.773, 10.726], [0.749, 7.49, 11.342], [8.94, 2.442, 7.142], [2.239, 0.499, 6.427], [9.228, 8.556, 7.084], [8.087, 7.658, 6.315], [5.133, 6.892, 8.708], [8.111, 5.044, 6.718], [3.501, 2.99, 6.279], [4.367, 2.756, 9.312], [4.866, 2.257, 6.769], [10.162, 2.856, 10.896], [2.849, 6.98, 5.922], [6.664, 8.647, 13.745], [3.508, 9.333, 8.602], [3.264, 0.193, 7.708], [6.653, 6.576, 8.259], [2.259, 8.384, 8.14], [7.955, 8.012, 11.36], [2.077, 7.015, 10.582], [10.273, 6.197, 11.49], [4.182, 10.253, 11.595], [0.204, 7.961, 6.627], [2.577, 4.511, 9.852], [7.519, 2.291, 10.877], [7.227, 7.247, 18.953], [4.353, 9.024, 12.606], [0.033, 5.134, 13.859], [8.663, 4.085, 9.254], [6.875, 0.876, 10.397], [3.564, 9.762, 10.16], [10.395, 8.678, 10.643], [8.001, 8.136, 13.006], [1.819, 1.95, 9.663], [8.501, 4.429, 12.019], [9.102, 10.183, 6.832], [2.8, 1.732, 5.496], [9.939, 0.973, 9.061], [10.438, 7.96, 24.077], [5.096, 10.4, 20.919], [8.616, 4.966, 20.673], [6.937, 2.712, 24.079], [1.644, 7.832, 20.638], [1.69, 4.005, 24.451], [3.438, 1.236, 22.69], [5.144, 5.052, 20.654], [10.436, 9.211, 22.493], [3.438, 2.71, 24.077], [3.489, 8.901, 20.395], [10.275, 8.895, 20.456], [1.014, 4.049, 16.189], [8.794, 5.87, 18.544], [8.688, 1.566, 24.504], [3.438, 6.487, 22.692], [6.939, 6.486, 22.691], [8.686, 9.255, 24.451], [8.688, 5.374, 22.978], [10.273, 0.318, 17.144], [10.438, 6.489, 22.688], [1.686, 1.564, 24.502], [10.451, 8.753, 17.28], [8.444, 6.627, 13.486], [8.634, 2.418, 20.333], [10.341, 3.535, 20.386], [3.438, 7.961, 24.078], [5.187, 1.564, 24.503], [2.185, 10.412, 20.691], [5.433, 7.925, 20.517], [10.437, 1.238, 22.691], [8.414, 10.313, 20.884], [4.852, 3.155, 16.947], [5.188, 6.814, 24.503], [7.06, 3.372, 16.991], [6.937, 9.21, 22.495], [10.437, 3.962, 22.497], [9.233, 6.96, 16.89], [5.421, 6.367, 19.069], [8.693, 0.765, 18.835], [6.939, 7.959, 24.078], [8.318, 1.807, 16.828], [6.658, 2.147, 18.779], [5.183, 4.005, 24.452], [8.684, 4.006, 24.453], [6.776, 10.209, 18.942], [6.938, 1.237, 22.691], [1.622, 2.568, 20.536], [8.69, 6.814, 24.504], [5.188, 0.124, 22.978], [1.973, 1.888, 16.933], [1.919, 5.181, 20.828], [3.437, 3.961, 22.493], [3.368, 3.541, 20.396], [6.93, 3.584, 20.391], [1.686, 0.125, 22.976], [4.903, 6.541, 17.1], [5.187, 5.375, 22.979], [5.187, 9.255, 24.452], [8.686, 0.126, 22.978], [6.937, 3.96, 22.495], [4.13, 9.915, 18.64], [1.652, 0.832, 18.871], [1.686, 9.255, 24.449], [8.982, 9.21, 18.684], [10.478, 0.308, 19.828], [3.438, 9.209, 22.494], [10.438, 2.71, 24.079], [10.301, 2.465, 16.7], [1.687, 5.375, 22.979], [1.686, 6.814, 24.503], [6.849, 4.755, 18.611], [10.489, 2.385, 18.601], [1.095, 10.368, 13.95], [2.022, 4.266, 13.547], [1.657, 6.842, 17.232], [6.75, 4.261, 15.319], [5.172, 2.486, 20.73], [0.381, 8.252, 15.322], [1.384, 2.372, 13.512], [3.036, 3.473, 16.932], [3.468, 7.203, 19.118], [3.323, 4.416, 15.225], [5.197, 0.926, 19.357], [1.752, 9.367, 18.035], [8.957, 4.262, 17.172], [10.428, 7.362, 19.048], [3.453, 8.23, 17.009], [8.659, 7.79, 20.991], [3.176, 5.24, 12.241], [7.216, 8.775, 20.335], [5.185, 5.488, 15.265], [0.161, 5.915, 15.856], [4.351, 8.954, 15.31], [2.943, 4.548, 18.55], [1.626, 6.374, 19.278]]}, "structure_after_r2SCAN": {"cell_angstrom": [10.5, 10.5, 30.0], "elements": "O O Si O O O O O O O Si O O O Si Si O O Si Si O O Si Si O O Si O Si Si O Si Si Si Si Si O Si Si O Si O Si O O O O O Si O O O O O O Si O O O O O O O Si O O Si O O O O O Hf O O Hf O O O O O Hf Hf Hf O Hf O O O O Hf O O O Hf O O Hf Hf O O O O O O O Hf O O O Hf Hf Hf O O O O O O O O Hf O O O Hf Hf Hf O Hf O Hf O O Hf O O O O Hf Hf Hf O O O O In O O O O O Nb O O Nb O O O In O O Nb In In O O Nb", "tags": "010111010010110100001001011111000111000000000101000011110111110111111000211212212211112222212211112211211212211121122121221121121222211211221221111111111111111111111111", "positions_angstrom": [[8.918, 8.432, 8.675], [3.222, 0.749, 12.315], [9.775, 1.052, 7.441], [8.078, 10.263, 10.383], [9.496, 8.999, 13.362], [5.667, 0.498, 11.333], [4.837, 8.443, 8.273], [1.393, 8.05, 12.57], [6.283, 1.078, 8.889], [0.777, 1.049, 6.854], [5.284, 8.312, 13.763], [5.702, 6.305, 5.845], [0.71, 0.62, 11.53], [4.64, 6.41, 10.2], [7.134, 6.383, 6.717], [1.683, 0.87, 12.815], [3.78, 4.45, 5.59], [2.109, 9.531, 5.729], [1.842, 8.138, 6.571], [5.511, 2.351, 8.243], [5.14, 6.72, 13.664], [2.535, 3.349, 7.544], [4.111, 5.93, 6.24], [8.706, 3.423, 10.726], [6.579, 3.515, 8.02], [0.879, 4.776, 18.583], [0.404, 1.547, 10.246], [4.23, 1.702, 18.542], [0.578, 8.826, 13.716], [8.882, 8.858, 10.217], [4.159, 5.885, 7.864], [8.142, 3.76, 7.743], [2.794, 3.078, 9.113], [9.563, 5.517, 12.648], [3.187, 5.749, 10.702], [0.842, 7.485, 11.165], [8.94, 2.442, 7.142], [2.239, 0.499, 6.427], [9.228, 8.556, 7.084], [8.087, 7.658, 6.315], [5.133, 6.892, 8.708], [8.111, 5.044, 6.718], [3.501, 2.99, 6.279], [4.367, 2.756, 9.312], [4.866, 2.257, 6.769], [10.206, 2.845, 10.879], [2.849, 6.98, 5.922], [6.9, 8.663, 13.643], [3.508, 9.333, 8.602], [3.264, 0.193, 7.708], [6.653, 6.576, 8.259], [2.259, 8.384, 8.14], [8.093, 7.96, 11.326], [2.125, 6.953, 10.379], [10.336, 6.238, 11.421], [4.253, 10.236, 11.557], [0.204, 7.961, 6.627], [2.579, 4.468, 9.89], [7.57, 2.278, 10.868], [7.912, 7.016, 18.617], [4.532, 8.96, 12.475], [0.228, 4.992, 13.674], [8.663, 4.085, 9.254], [6.913, 0.878, 10.381], [3.572, 9.771, 10.152], [10.478, 8.706, 10.533], [8.219, 8.066, 12.956], [1.845, 1.918, 9.645], [8.564, 4.441, 11.967], [9.102, 10.183, 6.832], [2.8, 1.732, 5.496], [9.939, 0.973, 9.061], [11.157, 7.697, 23.665], [5.744, 10.196, 20.493], [9.324, 4.748, 20.29], [7.656, 2.449, 23.668], [2.372, 7.514, 20.358], [2.409, 3.742, 24.04], [4.156, 0.974, 22.278], [5.851, 4.804, 20.289], [11.155, 8.948, 22.082], [4.156, 2.448, 23.666], [4.156, 8.673, 19.994], [11.15, 8.818, 20.038], [1.718, 3.879, 15.707], [9.439, 5.654, 18.299], [9.407, 1.303, 24.092], [4.156, 6.224, 22.28], [7.658, 6.224, 22.28], [9.405, 8.992, 24.04], [9.407, 5.111, 22.567], [11.103, 0.066, 16.782], [11.157, 6.226, 22.276], [2.405, 1.301, 24.09], [11.12, 8.457, 16.995], [8.594, 6.556, 13.462], [9.396, 2.24, 19.868], [11.136, 3.28, 19.926], [4.157, 7.698, 23.667], [5.906, 1.302, 24.091], [2.699, 10.083, 20.393], [6.111, 7.718, 20.109], [11.156, 0.975, 22.279], [9.104, 10.138, 20.482], [5.697, 2.695, 16.575], [5.907, 6.552, 24.092], [7.844, 3.17, 16.568], [7.656, 8.947, 22.083], [11.156, 3.699, 22.085], [9.786, 6.834, 16.683], [6.106, 6.14, 18.722], [9.39, 0.602, 18.396], [7.658, 7.696, 23.667], [9.144, 1.624, 16.356], [7.466, 1.881, 18.363], [5.902, 3.742, 24.04], [9.403, 3.744, 24.042], [7.458, 9.952, 18.521], [7.657, 0.974, 22.28], [2.368, 2.274, 20.097], [9.409, 6.551, 24.092], [5.906, -0.139, 22.567], [2.762, 1.61, 16.463], [2.598, 4.859, 20.41], [4.156, 3.698, 22.082], [4.116, 3.284, 19.983], [7.664, 3.326, 19.986], [2.405, -0.138, 22.564], [5.617, 6.33, 16.74], [5.906, 5.112, 22.568], [5.906, 8.992, 24.04], [9.405, -0.137, 22.567], [7.656, 3.697, 22.084], [4.742, 9.688, 18.233], [2.308, 0.655, 18.46], [2.404, 8.992, 24.038], [9.708, 9.046, 18.346], [11.124, 0.274, 19.448], [4.157, 8.946, 22.083], [11.157, 2.448, 23.668], [11.155, 2.087, 16.094], [2.406, 5.112, 22.568], [2.405, 6.551, 24.092], [7.521, 4.508, 18.243], [11.285, 2.248, 18.048], [1.241, 10.28, 13.921], [2.353, 4.095, 13.609], [2.234, 6.674, 16.917], [7.421, 4.093, 14.941], [5.921, 2.227, 20.263], [0.844, 7.983, 15.043], [1.444, 2.232, 13.665], [3.931, 3.128, 16.575], [4.142, 6.957, 18.749], [4.136, 4.06, 14.911], [5.932, 0.66, 18.908], [2.272, 9.058, 18.071], [9.629, 4.185, 16.773], [11.074, 7.113, 18.801], [4.072, 7.904, 16.737], [9.432, 7.637, 20.601], [3.2, 5.276, 12.237], [7.983, 8.546, 19.971], [5.879, 5.342, 14.861], [0.532, 5.587, 15.674], [4.648, 8.93, 15.117], [3.799, 4.282, 18.134], [2.271, 6.16, 18.947]]}, "run_times": ["melt and quench of 2 cells with the learned potential PET-MAD, 64 runs (168 atoms): 4,223 to 6,777 s each on 4 vCPUs (AMD EPYC).", "r²SCAN relaxation, 127 runs (168 atoms): 143 to 1,041 s each on 16 vCPUs (AMD EPYC, Intel Xeon).", "HSE06 single point, 4 runs (168 atoms): 606 to 761 s each on 16 vCPUs (AMD EPYC, Intel Xeon)."]}